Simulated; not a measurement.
{"formula": "C7H7BF3KO", "space_group": "Pca2_1", "property": "electric field gradients and quadrupole couplings", "method": {"name": "r²SCAN+rVV10", "program": "dft", "known_error": "In our tests on 74 crystals, 83 quadrupole couplings of various elements lay typically 10% from the measured ones, and within 25% four times in five, though small ones can be far off."}, "notes": ["The gradients are for atoms at rest. Vzz is the tensor's principal value of largest size. A coupling is the size of eQVzz/h, for the isotope's tabulated quadrupole moment Q (Stone, IAEA, INDC(NDS)-0833, 2021). A site's number counts its element's sites in the structure's order.", "Our tests had no ²H. Where water or a CH₃, NH₃ or NH₄ group turns, a measured coupling is an average, and can be far smaller.", "The remaining notes are on the crystal's structure and ground state.", "The gap in r²SCAN+rVV10 is typically 20 to 30% too narrow, by our tests."], "values": {"sites": {"K": {"Vzz_1e21_V_per_m2": 2.28, "asymmetry": 0.36, "isotope": "39K", "quadrupole_coupling_size_MHz": 3.32, "highest_NQR_line_MHz": 1.69}, "H1": {"Vzz_1e21_V_per_m2": 2.79, "asymmetry": 0.1, "isotope": "2H", "quadrupole_coupling_size_MHz": 0.193, "highest_NQR_line_MHz": 0.149}, "H2": {"Vzz_1e21_V_per_m2": 2.67, "asymmetry": 0.09, "isotope": "2H", "quadrupole_coupling_size_MHz": 0.184, "highest_NQR_line_MHz": 0.142}, "H3": {"Vzz_1e21_V_per_m2": 2.83, "asymmetry": 0.06, "isotope": "2H", "quadrupole_coupling_size_MHz": 0.196, "highest_NQR_line_MHz": 0.15}, "H4": {"Vzz_1e21_V_per_m2": 2.89, "asymmetry": 0.07, "isotope": "2H", "quadrupole_coupling_size_MHz": 0.199, "highest_NQR_line_MHz": 0.153}, "H5": {"Vzz_1e21_V_per_m2": 2.89, "asymmetry": 0.08, "isotope": "2H", "quadrupole_coupling_size_MHz": 0.199, "highest_NQR_line_MHz": 0.154}, "H6": {"Vzz_1e21_V_per_m2": 2.86, "asymmetry": 0.06, "isotope": "2H", "quadrupole_coupling_size_MHz": 0.198, "highest_NQR_line_MHz": 0.151}, "H7": {"Vzz_1e21_V_per_m2": 2.7, "asymmetry": 0.09, "isotope": "2H", "quadrupole_coupling_size_MHz": 0.187, "highest_NQR_line_MHz": 0.144}, "B": {"Vzz_1e21_V_per_m2": -1.83, "asymmetry": 0.08, "Vzz_axis": "at 65° to its shortest bond (to F)", "isotope": "11B", "quadrupole_coupling_size_MHz": 1.8, "highest_NQR_line_MHz": 0.899}, "C1": {"Vzz_1e21_V_per_m2": -3.64, "asymmetry": 0.13}, "C2": {"Vzz_1e21_V_per_m2": 3.35, "asymmetry": 0.61}, "C3": {"Vzz_1e21_V_per_m2": 4.44, "asymmetry": 0.11}, "C4": {"Vzz_1e21_V_per_m2": 3.16, "asymmetry": 0.15}, "C5": {"Vzz_1e21_V_per_m2": 2.16, "asymmetry": 0.37}, "C6": {"Vzz_1e21_V_per_m2": 2.16, "asymmetry": 0.26}, "C7": {"Vzz_1e21_V_per_m2": 3.14, "asymmetry": 0.17}, "O": {"Vzz_1e21_V_per_m2": 17.3, "asymmetry": 0.72, "isotope": "17O", "quadrupole_coupling_size_MHz": 10.7, "highest_NQR_line_MHz": 2.97}, "F1": {"Vzz_1e21_V_per_m2": 13.4, "asymmetry": 0.07}, "F2": {"Vzz_1e21_V_per_m2": 13.6, "asymmetry": 0.11}, "F3": {"Vzz_1e21_V_per_m2": 14.0, "asymmetry": 0.03}}}, "structure": {"cell": {"a": 7.068, "b": 16.914, "c": 7.256}, "sites": [["K", "4a", 0.0637, 0.0798, -0.0183], ["H", "4a", 0.0676, 0.494, 0.503], ["H", "4a", 0.0959, 0.5935, 0.5781], ["H", "4a", 0.2233, 0.2411, 0.422], ["H", "4a", 0.2352, 0.3728, 0.5646], ["H", "4a", 0.2411, 0.6881, 0.4053], ["H", "4a", 0.2512, 0.8182, 0.264], ["H", "4a", 0.2544, 0.5528, 0.4115], ["B", "4a", 0.0133, 0.8884, 0.0029], ["C", "4a", 0.0005, 0.3511, 0.7455], ["C", "4a", 0.0121, 0.801, 0.0852], ["C", "4a", 0.1081, 0.5532, 0.4607], ["C", "4a", 0.1227, 0.2552, 0.5304], ["C", "4a", 0.1298, 0.3301, 0.6081], ["C", "4a", 0.1375, 0.7028, 0.3011], ["C", "4a", 0.1415, 0.7775, 0.22], ["O", "4a", 0.0192, 0.4251, 0.8171], ["F", "4a", 0.0806, 0.0561, 0.6237], ["F", "4a", 0.0872, 0.1068, 0.3333], ["F", "4a", 0.1956, 0.921, 0.974]], "relaxed_in": "r²SCAN+rVV10", "starting_structure": "a measured one from the Crystallography Open Database"}, "ground_state": {"method": "r²SCAN+rVV10", "program": "dft", "energy_above_hull_meV_per_atom": 201, "magnetic_order": "none"}, "notes_on_the_results": {"notes": ["Among the atoms of B, Vzz lies along 4 different directions.", "By Löwdin's projections, B's p orbital along the axis of Vzz holds 0.71 electrons, and the two across it 0.48 each on average. These counts move charge from anions to cations, so they compare only between sites with like neighbours, and to about 0.03 electron. In our tests such counts followed large changes of a gradient, but not always those of about 10%."]}, "run_times": {"this_property": ["r²SCAN+rVV10 single point with electric field gradients (80 atoms, 60 k-points): 46 s on 16 vCPUs (AMD EPYC).", "r²SCAN+rVV10 single point (80 atoms, 60 k-points): 68 s on 16 vCPUs (AMD EPYC).", "Together these used 30 vCPU-minutes."]}}